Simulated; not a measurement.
{"material": "amorphous In₈₄Zn₁₆ oxide", "nominal_atomic_percent": {"In": 34.71, "O": 58.68, "Zn": 6.61}, "how_its_cells_were_made": "The learned potential PET-MAD-S 1.6 cooled 6 melts of about 98 atoms (starting temperature 3100 to 3700 K) at 68 to 250 K/ps, with its pressure corrected to DFT's, to 45% of their starting temperature, and then to 300 K in a few ps. VASP, in r²SCAN+rVV10 without spin, then relaxed each glass's atoms and volume at 0 K. Springs kept the hot anions from pairing. So fast a quench leaves more disorder than a real glass has, and the composition may really crystallise or unmix.", "cell": "Number 6 of 6. One cell's values scatter about the glass's.", "atoms_in_the_cell": {"In": 34, "O": 57, "Zn": 6}, "structure": {"method": "A learned potential's quench, last relaxed in r²SCAN+rVV10 by our DFT code.", "cubic_cell_side_angstrom": 10.92, "positions_angstrom": {"In": [[8.34, 1.67, 9.24], [3.91, 6.47, 0.2], [7.16, 0.37, 2.82], [9.08, 2.87, 4.87], [3.0, 3.55, 10.27], [6.2, 10.35, 8.21], [10.13, 0.93, 1.91], [9.44, 8.29, 8.52], [0.67, 8.89, 0.17], [0.83, 8.72, 6.23], [5.48, 9.35, 4.98], [8.52, 4.06, 2.08], [5.94, 4.38, 6.53], [10.61, 3.34, 10.41], [2.22, 6.82, 2.98], [5.38, 3.83, 2.3], [3.41, 6.72, 6.31], [9.01, 5.16, 7.8], [0.86, 0.68, 4.9], [0.77, 3.32, 7.33], [0.58, 0.36, 8.34], [4.05, 9.37, 1.67], [6.42, 7.25, 7.9], [7.89, 9.49, 0.35], [8.8, 10.48, 6.11], [6.35, 4.58, 10.0], [5.24, 1.16, 10.87], [3.41, 9.24, 9.09], [3.15, 3.8, 5.1], [0.12, 5.66, 5.05], [6.5, 7.17, 2.09], [9.84, 8.45, 3.01], [3.47, 1.23, 7.29], [1.2, 6.31, 8.52]], "O": [[8.55, 1.99, 2.96], [5.73, 1.55, 2.02], [1.87, 5.13, 6.64], [8.84, 10.2, 2.19], [5.96, 6.41, 0.2], [6.91, 3.64, 0.84], [5.45, 8.63, 9.2], [10.1, 4.15, 3.51], [3.79, 4.58, 1.12], [9.56, 9.67, 10.12], [0.7, 10.5, 1.43], [2.13, 2.28, 8.65], [7.87, 3.69, 8.82], [10.62, 9.71, 4.65], [9.85, 4.82, 0.7], [9.55, 6.91, 4.33], [2.34, 7.97, 7.76], [3.58, 0.41, 1.04], [2.68, 5.53, 9.71], [5.41, 5.44, 8.3], [10.35, 2.01, 8.58], [10.87, 4.64, 8.82], [4.93, 2.93, 9.89], [7.0, 0.26, 10.16], [4.53, 5.34, 5.25], [1.41, 2.77, 0.58], [3.91, 2.87, 3.44], [7.49, 5.88, 6.49], [1.85, 10.71, 6.64], [10.92, 7.34, 9.92], [2.96, 8.38, 0.07], [4.6, 2.76, 6.48], [7.14, 10.8, 4.81], [1.75, 4.94, 3.72], [10.59, 7.0, 7.08], [10.06, 4.19, 6.25], [5.0, 8.0, 6.46], [1.87, 7.42, 4.95], [5.03, 10.9, 6.44], [6.77, 8.02, 3.96], [4.1, 7.32, 2.3], [10.35, 9.82, 7.42], [4.07, 10.18, 3.62], [8.51, 7.64, 1.34], [7.1, 3.08, 5.37], [0.78, 1.66, 3.11], [0.64, 7.71, 2.0], [8.26, 6.64, 9.16], [7.59, 0.84, 7.46], [9.35, 1.87, 0.21], [6.15, 9.46, 1.51], [9.98, 1.26, 5.78], [7.7, 8.95, 7.34], [4.32, 0.24, 9.04], [6.95, 5.24, 3.07], [1.86, 2.33, 5.82], [1.65, 10.34, 9.77]], "Zn": [[1.81, 0.8, 0.43], [4.0, 1.07, 2.99], [0.96, 3.52, 2.64], [6.25, 1.47, 5.95], [7.68, 6.45, 4.67], [9.39, 6.51, 0.01]]}}, "density": {"method": "The volume that VASP's r²SCAN+rVV10 gave after the learned potential's quench.", "known_error": "It was 4% from the measured density (root mean square) in 45 oxide glasses and dense films.", "g_per_cm3": 6.64}, "thermal_conductivity": {"method": "Calculated by the harmonic theory of Allen and Feldman, in r²SCAN+rVV10 without spin, by our plane-wave PAW DFT code. That relaxed the cell's atoms again at its volume, to 0.003 eV/Å, and found its force constants by perturbation theory, at 500 eV and Γ. They were interpolated to 4×4×4 wavevectors, with the long-ranged forces of the Born charges. A mode's diffusivity sums its couplings to the others by the heat flux, and we gave that sum's delta function a Gaussian's standard deviation of 1 meV, which is four spacings of the lower half of the modes. The modes have Bose–Einstein statistics, and the structure is frozen at every temperature. Anharmonicity, the long free paths of sound waves, any electrons' heat and a film's interfaces are left out.", "known_error": "It usually reads low, and it failed its check on films. For about 55 bulk oxide glasses at room temperature, it gave a median 0.8 of the measured value, and 0.65 to 1.1 for eight in ten. About a quarter of those were measured as diffusivities, which we multiplied by our own heat capacities. For 19 oxide and nitride films the median was 0.8 too, but that range was 0.5 to 1.6, and it predicted the changes between one laboratory's films no better than assuming none. In–Zn and In–Ga–Zn oxides read 0.45 to 0.75, and no oxide of Hf or Zr could be checked. Other temperatures are nearly unchecked, and the cold values can be much lower still, as Si₃N₄'s was at 100 K.", "at_300_k_w_per_m_k": 0.764, "along_x_y_and_z_at_300_k_w_per_m_k": [0.74, 0.844, 0.707], "by_temperature_w_per_m_k": {"100 K": 0.45, "150 K": 0.577, "200 K": 0.664, "250 K": 0.723, "300 K": 0.764, "400 K": 0.812, "500 K": 0.837, "600 K": 0.852}}, "dielectric_response": {"method": "Perturbation theory in r²SCAN+rVV10 by our DFT code, on a shifted 2×2×2 mesh, with the ions' part from the harmonic modes at Γ. One soft mode can dominate that part in a cell.", "known_error": "These weren't themselves checked against measurements. In 356 oxide cells both constants were a median 2% above those of a method in VASP, whose static constant erred by about 25% against measured oxides. That one was 1.6 to 1.8 times too high for five of nine films with much La or Zr, and only 0.4 to 0.6 of the four highest measured constants, those of Nb₂O₅, SrTa₂O₆, LaLuO₃ and a bismuth borate.", "electronic_dielectric_constant": 4.53, "static_dielectric_constant": 15.0, "mean_born_charges_e": {"In": 3.2, "O": -2.13, "Zn": 2.14}}, "notes_on_the_results": {"remarks": ["3 of the 6 melts showed Bragg peaks at first, and ended amorphous only when cooled again, faster."]}, "run_times": ["r²SCAN+rVV10 relaxation, perturbation theory with a field and Allen–Feldman sums in our DFT code (97 atoms): 654 s on 16 vCPUs (AMD EPYC)."]}